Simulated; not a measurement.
{"title": "The resistivity that dilute Mo adds to RuAl", "method": "Plane-wave PAW DFT in our DFT code, at 570 eV with a Fermi–Dirac smearing of 0.1 eV. In a small cell of 64 sites, r²SCAN relaxed each defect from one or more shaken starts with no symmetry, and the lowest end was searched for lower electronic and magnetic states in each functional but LAK, which is run without spin, and only where r²SCAN finds no moment. A moment that gains under 0.01 eV is dropped. That form, and up to two within 0.2 eV of it, were then relaxed with their symmetry held in a large cell of 216 sites at the crystal's own lattice, which chose between them. The resistivity is that of a lone defect in the infinite metal, to all orders in the large cell's self-consistent potential (on 4×4×4 k-points), and is averaged over its equivalent sites and orientations. One at.% is one defect for each 100 of the crystal's atoms. PBEsol, RPBE and LAK take the same structure, scaled to their own volume of the crystal. It's the cold, dilute limit, with no phonons, clusters or Kondo effect, and with no spin–orbit coupling unless that is named.", "our tests": "In our r²SCAN tests on about ten symmetric defects in six good metals, a denser mesh or a smearing of 0.04 eV changed the resistivity by at most 2%, and a cell of half the size by at most 4% (or 5% for one very weak scatterer). On 28 impurities' places, about twice as many fresh starts of the same kinds found nothing lower by more than about 0.01 eV, but other kinds of start often did. The functionals' spread is no bound on the error. Where H, B, C, N, O, F, P, S, Cl or Ar stands for a host atom, it was also searched from farther off that site. That found a lower form or pair at about one site in five, as their records say. Other guests had that search only in a few roomy hosts. About 600 of the searched sites also had a wider search in VASP, which led to a still lower form or pair at about 4% of them, so some of the rest probably have one too.", "lab check": "This method passed its lab check on elemental metals. The main method differed from the measured residual resistivities of 67 solutes and vacancies, in 12 elemental metals, by 30% on average, where our limit for passing is 35%. The 6 vacancies were off by a factor of 1.6 on average (5 too high), and the 12 solutes in cobalt by a factor of 1.6 on average (11 too low). The worst was a magnetic solute, too low by a factor of 4.9 in r²SCAN, but within a quarter in three other functionals. The main method differed from 6 less certain values, among them Ru's only two, by a factor of 2.3 on average. We found no measurement for Rh, Ir or a compound.", "host": {"formula": "RuAl", "structure": "CsCl type", "space group": "Pm-3m (221)", "a, b and c in r²SCAN, Å": [2.984, 2.984, 2.984]}, "defects": [{"defect": "Mo on the Ru site", "the added resistivity in the dilute limit, in µΩ·cm per at.%, as a mean over directions": {"r²SCAN": 5.81, "PBEsol": 6.11, "RPBE": 6.11, "LAK": 5.62}, "the methods' range, as % of their mean": 8, "that resistivity from the small cell, in r²SCAN": {"relaxed": 5.65, "with the host's atoms left on their sites": 3.75}, "the relaxed defect, in r²SCAN": {"nearest atoms' distances from it, Å (and those of their sites in the perfect crystal)": ["2 Ru at 2.65 (2.85)", "2 Al at 2.66 (2.43)", "4 Al at 2.73 (2.59)", "2 Al at 2.80 (2.74)", "2 Ru at 2.89 (2.99)", "2 Ru at 3.06 (3.12)"], "largest move of a host atom, Å": 0.23, "distance from the site's middle, Å": 0.19, "swelling of the crystal at a fixed number of sites, Å³, from the stress": 4.8, "Bader charge, e": -0.12, "host atoms' median Bader charges, e": {"Ru": -2.12, "Al": 2.12}}, "search": {"starts": 1}, "doubts": ["Some of these results are doubtful; see the notes after them."], "notes_on_the_results": {"doubts": ["In r²SCAN it lies 0.7 eV above two separate defects, Mo on the Al site and Al on the Ru site, so it's probably only metastable against parting into those."]}}, {"defect": "Mo on the Al site", "the added resistivity in the dilute limit, in µΩ·cm per at.%, as a mean over directions": {"r²SCAN": 4.9, "PBEsol": 4.84, "RPBE": 4.9, "LAK": 4.97}, "the methods' range, as % of their mean": 3, "that resistivity from the small cell, in r²SCAN": {"relaxed": 4.9, "with the host's atoms left on their sites": 5.0}, "the relaxed defect, in r²SCAN": {"nearest atoms' distances from it, Å (and those of their sites in the perfect crystal)": ["8 Ru at 2.59 (2.58)", "6 Al at 3.00 (2.98)"], "largest move of a host atom, Å": 0.03, "swelling of the crystal at a fixed number of sites, Å³, from the stress": 3.2, "Bader charge, e": 0.9, "host atoms' median Bader charges, e": {"Ru": -2.12, "Al": 2.12}}, "search": {"starts": 1}}], "where it sits": {"about": "Each place's energy over the lowest one's, in eV, with any host atom that it replaces returned to the crystal. Vibrations are left out, and this doesn't say how much dissolves. The energies depend on the host's chemical potentials, and are given at the two outer bounds, where one of its own point defects costs nothing. A compound that forms a second phase first can stop an eV or more short of either. A functional is left out if those defects lack it, or if in it they would form by themselves. A place that is lowest at both bounds is lowest at any composition, and otherwise these don't settle it.", "at the bound that is rich in Ru": {"on the Ru site": {"r²SCAN": 2.6, "PBEsol": 2.79, "RPBE": 2.57}, "on the Al site": {"r²SCAN": 0.0, "PBEsol": 0.0, "RPBE": 0.0}}, "at the bound that is rich in Al": {"on the Ru site": {"r²SCAN": 0.7, "PBEsol": 0.52, "RPBE": 0.49}, "on the Al site": {"r²SCAN": 0.0, "PBEsol": 0.0, "RPBE": 0.0}}, "halfway between those": {"on the Ru site": {"r²SCAN": 1.65, "PBEsol": 1.66, "RPBE": 1.53}, "on the Al site": {"r²SCAN": 0.0, "PBEsol": 0.0, "RPBE": 0.0}}}, "series": ["The resistivity of Mo in place of an atom in conductors for wiring", "The resistivity of foreign atoms on the Ru site of RuAl", "The resistivity of foreign atoms on the Al site of RuAl"], "structures, in r²SCAN": {"crystal": {"primitive vectors, Å": [[2.9836, 0.0, 0.0], [0.0, 2.9836, 0.0], [0.0, 0.0, 2.9836]], "atoms, Å": ["Ru 0 0 0", "Al 1.4918 1.4918 1.4918"], "supercell, in primitive vectors": [[3, 3, 3], [-3, 3, -3], [-3, -3, 3]]}, "Mo on the Ru site": {"place in the crystal, Å": [0.0, 0.0, 0.0], "nearest atoms, from there": ["Mo 0.136 0 0.136", "Al -1.526 -1.515 -1.526", "Al -1.526 1.515 -1.526", "Al 1.543 -1.581 -1.595", "Al -1.595 1.581 1.543", "Al 1.543 1.581 -1.595", "Al -1.595 -1.581 1.543", "Ru 2.78 0 0.009", "Ru 0.009 0 2.78", "Al 1.61 1.651 1.61", "Al 1.61 -1.651 1.61", "Ru 0.006 2.881 0.006", "Ru 0.006 -2.881 0.006", "Ru -2.922 0 0.006", "Ru 0.006 0 -2.922", "Ru 2.987 0 2.987", "Ru 2.988 0 -2.989", "Ru -2.989 0 2.988", "Ru -2.99 0 -2.99", "Ru -0.01 -2.994 2.996", "Ru 2.996 2.994 -0.01", "Ru 2.996 -2.994 -0.01", "Ru -0.01 2.994 2.996", "Ru -0.011 2.996 -2.997", "Ru -0.011 -2.996 -2.997", "Ru -2.997 2.996 -0.011", "Ru -2.997 -2.996 -0.011"]}, "Mo on the Al site": {"place in the crystal, Å": [1.492, 1.492, 1.492], "nearest atoms, from there": ["Mo 0 0 0", "Ru 1.497 -1.497 -1.497", "Ru 1.497 1.497 -1.497", "Ru 1.497 -1.497 1.497", "Ru -1.497 -1.497 -1.497", "Ru -1.497 -1.497 1.497", "Ru -1.497 1.497 -1.497", "Ru -1.497 1.497 1.497", "Ru 1.497 1.497 1.497", "Al 3.001 0 0", "Al -3.001 0 0", "Al 0 0 3.001", "Al 0 0 -3.001", "Al 0 3.001 0", "Al 0 -3.001 0", "Al 0 2.993 -2.993", "Al 0 -2.993 2.993", "Al 0 -2.993 -2.993", "Al 2.993 2.993 0", "Al 2.993 -2.993 0", "Al 2.993 0 2.993", "Al 2.993 0 -2.993", "Al -2.993 0 2.993", "Al -2.993 2.993 0", "Al 0 2.993 2.993", "Al -2.993 -2.993 0", "Al -2.993 0 -2.993"]}}, "run_times": ["r²SCAN relaxation of the perfect crystal in our DFT code (2 atoms): 7 s on 8 vCPUs (AMD EPYC).", "r²SCAN relaxations from several starts, without symmetry, in our DFT code, 2 runs (64 atoms): 584 to 1,427 s each on 16 vCPUs (Intel Xeon).", "r²SCAN search for lower electronic states in our DFT code, 2 runs (64 atoms): 283 to 507 s each on 16 vCPUs (Intel Xeon 6975P-C).", "PBEsol stresses of the perfect crystal, for its volume, in our DFT code (2 atoms): 9 s on 8 vCPUs (AMD EPYC).", "PBEsol search for lower electronic states in our DFT code, 2 runs (64 atoms): 199 to 342 s each on 16 vCPUs (Intel Xeon).", "RPBE stresses of the perfect crystal, for its volume, in our DFT code (2 atoms): 11 s on 8 vCPUs (AMD EPYC).", "RPBE search for lower electronic states in our DFT code, 2 runs (64 atoms): 163 to 311 s each on 16 vCPUs (Intel Xeon Platinum 8375C, Intel Xeon Platinum 8488C).", "r²SCAN relaxation in our DFT code, 2 runs (216 atoms): 127 to 482 s each on 16 vCPUs (Intel Xeon 6975P-C).", "r²SCAN residual resistivity in our DFT code, 6 runs (64 to 216 atoms): 27 to 1,619 s each on 16 vCPUs (AMD EPYC, Intel Xeon, Intel Xeon Platinum 8259CL, Intel Xeon Platinum 8488C).", "PBEsol residual resistivity in our DFT code, in which at least one calculation stopped for want of memory: 297 s on 16 vCPUs (AMD EPYC).", "PBEsol residual resistivity in our DFT code (216 atoms): 24 s on one H100.", "RPBE residual resistivity in our DFT code, in which at least one calculation stopped for want of memory: 908 s on 16 vCPUs (Intel Xeon Platinum 8259CL).", "RPBE residual resistivity in our DFT code (216 atoms): 24 s on one H100.", "LAK stresses of the perfect crystal, for its volume, in our DFT code (2 atoms): 10 s on 8 vCPUs (AMD EPYC).", "LAK residual resistivity in our DFT code, in which at least one calculation stopped for want of memory: 379 s on 16 vCPUs (Intel Xeon).", "LAK residual resistivity in our DFT code (216 atoms): 33 s on one H100.", "r²SCAN single point on the perfect supercell in our DFT code, 2 runs (64 to 216 atoms): 7 to 30 s each on 16 vCPUs (AMD EPYC).", "PBEsol single point on the perfect supercell in our DFT code (216 atoms): 22 s on 16 vCPUs (AMD EPYC).", "RPBE single point on the perfect supercell in our DFT code (216 atoms): 27 s on 16 vCPUs (AMD EPYC).", "r²SCAN stresses of the perfect crystal, for its volume, in our DFT code (2 atoms): 10 s on 8 vCPUs (AMD EPYC).", "PBEsol residual resistivity in our DFT code (216 atoms): 160 s on 16 vCPUs (AMD EPYC).", "RPBE residual resistivity in our DFT code (216 atoms): 181 s on 16 vCPUs (AMD EPYC).", "LAK residual resistivity in our DFT code (216 atoms): 639 s on 16 vCPUs (AMD EPYC 9755)."]}